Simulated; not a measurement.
{"formula": "Sr2SiS4", "space_group": "P2_1/m", "property": "shifts of the vibrations at Γ with pressure", "method": {"name": "harmonic modes at Γ, from force constants by perturbation theory in r²SCAN, in cells with 2% less and more volume, with the shape and atoms relaxed", "program": "The DFT code, with our own scripts for the modes and their slopes", "known_error": "In our tests on 14 insulators without moments, half of 62 measured slopes, all under 10 cm⁻¹ per GPa, were met within 0.4, and nine in ten within 1.1."}, "notes": ["A Grüneisen parameter is −d ln ν/d ln V, and a slope is that times the frequency over the bulk modulus, both at zero pressure and 0 K.", "A line whose frequency is imaginary or zero is given no shift.", "Under 50 cm⁻¹ neither a Grüneisen parameter nor a slope counts as a value, since a small error in the forces can change them much.", "In our tests, two codes' Grüneisen parameters differed by up to 0.15 for lines above 170 cm⁻¹, and mostly by up to 0.4 for those from 90 to 150, and none under 90 was compared. For a line near 90 cm⁻¹ that pressure softens fast, they were −5.9 and −4.4.", "Polar modes are taken at their transverse frequencies.", "The cell's angles change too, so the axes' changes needn't add up to the volume's.", "A negative frequency is an imaginary one.", "The remaining notes are on the crystal's structure and ground state.", "The gap in r²SCAN is typically 20 to 30% too narrow, by our tests."], "caution": "Some of these results are doubtful; see the notes after them.", "structure": {"cell": {"a": 6.602, "b": 6.659, "c": 8.261, "beta": 108.25}, "sites": [["Sr", "2e", 0.216, 0.25, 0.0482], ["Sr", "2e", 0.2751, 0.25, 0.5707], ["Si", "2e", 0.7788, 0.25, 0.2033], ["S", "2e", 0.5827, 0.25, 0.3644], ["S", "2e", 0.6134, 0.25, 0.9382], ["S", "4f", 0.0101, 0.5016, 0.737]], "relaxed_in": "r²SCAN", "starting_structure": "a calculated one from the Materials Project"}, "values": {"highest_mode_slope_cm-1_per_GPa": 5.3, "highest_mode_gruneisen_parameter": 0.37, "least_gruneisen_parameter_of_modes_from_50_cm-1": 0.21, "modes": [{"frequency_cm-1": -31, "symmetry": "Au", "allowed_in": "infrared", "gruneisen_parameter": null, "slope_cm-1_per_GPa": null, "kinetic_energy_and_motion": "S 68%, Sr 28%"}, {"frequency_cm-1": 38, "symmetry": "Bg", "allowed_in": "Raman", "gruneisen_parameter": null, "slope_cm-1_per_GPa": null, "kinetic_energy_and_motion": "Sr 70%, S 29%"}, {"frequency_cm-1": 48, "symmetry": "Au", "allowed_in": "infrared", "gruneisen_parameter": null, "slope_cm-1_per_GPa": null, "kinetic_energy_and_motion": "Sr 77%, S 23%"}, {"frequency_cm-1": 76, "symmetry": "Ag", "allowed_in": "Raman", "gruneisen_parameter": 0.9, "slope_cm-1_per_GPa": 1.9, "kinetic_energy_and_motion": "Sr 83%"}, {"frequency_cm-1": 81, "symmetry": "Bg", "allowed_in": "Raman", "gruneisen_parameter": 3.7, "slope_cm-1_per_GPa": 8.0, "kinetic_energy_and_motion": "Sr 81%, S 19%"}, {"frequency_cm-1": 88, "symmetry": "Bu", "allowed_in": "infrared", "gruneisen_parameter": 2.4, "slope_cm-1_per_GPa": 5.5, "kinetic_energy_and_motion": "Sr 93%"}, {"frequency_cm-1": 94, "symmetry": "Ag", "allowed_in": "Raman", "gruneisen_parameter": 2.0, "slope_cm-1_per_GPa": 4.9, "kinetic_energy_and_motion": "Sr 79%, S 18%"}, {"frequency_cm-1": 97, "symmetry": "Bg", "allowed_in": "Raman", "gruneisen_parameter": 1.0, "slope_cm-1_per_GPa": 2.6, "kinetic_energy_and_motion": "S 64%, Sr 23%; shifts SiS₄ groups"}, {"frequency_cm-1": 98, "symmetry": "Ag", "allowed_in": "Raman", "gruneisen_parameter": 1.4, "slope_cm-1_per_GPa": 3.6, "kinetic_energy_and_motion": "Sr 75%, S 19%"}, {"frequency_cm-1": 103, "symmetry": "Au", "allowed_in": "infrared", "gruneisen_parameter": 1.3, "slope_cm-1_per_GPa": 3.5, "kinetic_energy_and_motion": "S 77%, Sr 23%; turns SiS₄ groups"}, {"frequency_cm-1": 118, "symmetry": "Ag", "allowed_in": "Raman", "gruneisen_parameter": 0.9, "slope_cm-1_per_GPa": 2.8, "kinetic_energy_and_motion": "Sr 84%, S 16%"}, {"frequency_cm-1": 121, "symmetry": "Bg", "allowed_in": "Raman", "gruneisen_parameter": 0.9, "slope_cm-1_per_GPa": 2.9, "kinetic_energy_and_motion": "S 78%"}, {"frequency_cm-1": 135, "symmetry": "Bu", "allowed_in": "infrared", "gruneisen_parameter": 1.5, "slope_cm-1_per_GPa": 5.2, "kinetic_energy_and_motion": "Sr 63%, S 36%"}, {"frequency_cm-1": 144, "symmetry": "Bu", "allowed_in": "infrared", "gruneisen_parameter": 1.6, "slope_cm-1_per_GPa": 5.9, "kinetic_energy_and_motion": "S 53%, Sr 42%"}, {"frequency_cm-1": 147, "symmetry": "Ag", "allowed_in": "Raman", "gruneisen_parameter": 1.9, "slope_cm-1_per_GPa": 7.2, "kinetic_energy_and_motion": "S 64%, Si 21%, Sr 15%; shifts SiS₄ groups"}, {"frequency_cm-1": 155, "symmetry": "Bg", "allowed_in": "Raman", "gruneisen_parameter": 1.3, "slope_cm-1_per_GPa": 5.2, "kinetic_energy_and_motion": "S 90%; turns SiS₄ groups"}, {"frequency_cm-1": 156, "symmetry": "Bu", "allowed_in": "infrared", "gruneisen_parameter": 1.8, "slope_cm-1_per_GPa": 7.4, "kinetic_energy_and_motion": "Sr 46%, S 42%"}, {"frequency_cm-1": 159, "symmetry": "Ag", "allowed_in": "Raman", "gruneisen_parameter": 1.5, "slope_cm-1_per_GPa": 6.2, "kinetic_energy_and_motion": "S 57%, Sr 28%; shifts SiS₄ groups"}, {"frequency_cm-1": 161, "symmetry": "Au", "allowed_in": "infrared", "gruneisen_parameter": 1.4, "slope_cm-1_per_GPa": 6.2, "kinetic_energy_and_motion": "S 74%, Sr 18%"}, {"frequency_cm-1": 169, "symmetry": "Ag", "allowed_in": "Raman", "gruneisen_parameter": 0.9, "slope_cm-1_per_GPa": 4.1, "kinetic_energy_and_motion": "S 79%, Sr 20%; turns SiS₄ groups"}, {"frequency_cm-1": 169, "symmetry": "Bu", "allowed_in": "infrared", "gruneisen_parameter": 1.0, "slope_cm-1_per_GPa": 4.6, "kinetic_energy_and_motion": "S 51%, Sr 42%"}, {"frequency_cm-1": 187, "symmetry": "Au", "allowed_in": "infrared", "gruneisen_parameter": 0.85, "slope_cm-1_per_GPa": 4.2, "kinetic_energy_and_motion": "S 99%; bends SiS₄ groups"}, {"frequency_cm-1": 213, "symmetry": "Bg", "allowed_in": "Raman", "gruneisen_parameter": 0.91, "slope_cm-1_per_GPa": 5.1, "kinetic_energy_and_motion": "S 95%; bends SiS₄ groups"}, {"frequency_cm-1": 216, "symmetry": "Ag", "allowed_in": "Raman", "gruneisen_parameter": 0.74, "slope_cm-1_per_GPa": 4.2, "kinetic_energy_and_motion": "S 88%; bends SiS₄ groups"}, {"frequency_cm-1": 223, "symmetry": "Bu", "allowed_in": "infrared", "gruneisen_parameter": 0.63, "slope_cm-1_per_GPa": 3.7, "kinetic_energy_and_motion": "S 94%; bends SiS₄ groups"}, {"frequency_cm-1": 225, "symmetry": "Au", "allowed_in": "infrared", "gruneisen_parameter": 0.21, "slope_cm-1_per_GPa": 1.2, "kinetic_energy_and_motion": "S 83%, Si 16%; bends SiS₄ groups"}, {"frequency_cm-1": 228, "symmetry": "Bg", "allowed_in": "Raman", "gruneisen_parameter": 0.21, "slope_cm-1_per_GPa": 1.3, "kinetic_energy_and_motion": "S 87%; bends SiS₄ groups"}, {"frequency_cm-1": 270, "symmetry": "Bu", "allowed_in": "infrared", "gruneisen_parameter": 0.51, "slope_cm-1_per_GPa": 3.6, "kinetic_energy_and_motion": "S 86%; bends SiS₄ groups"}, {"frequency_cm-1": 279, "symmetry": "Ag", "allowed_in": "Raman", "gruneisen_parameter": 0.54, "slope_cm-1_per_GPa": 4.0, "kinetic_energy_and_motion": "S 91%; bends SiS₄ groups"}, {"frequency_cm-1": 288, "symmetry": "Ag", "allowed_in": "Raman", "gruneisen_parameter": 0.66, "slope_cm-1_per_GPa": 5.0, "kinetic_energy_and_motion": "S 87%; bends SiS₄ groups"}, {"frequency_cm-1": 294, "symmetry": "Bu", "allowed_in": "infrared", "gruneisen_parameter": 0.61, "slope_cm-1_per_GPa": 4.8, "kinetic_energy_and_motion": "S 87%; bends SiS₄ groups"}, {"frequency_cm-1": 407, "symmetry": "Ag", "allowed_in": "Raman", "gruneisen_parameter": 0.48, "slope_cm-1_per_GPa": 5.2, "kinetic_energy_and_motion": "S 99%; stretches Si–S symmetrically"}, {"frequency_cm-1": 408, "symmetry": "Bu", "allowed_in": "infrared", "gruneisen_parameter": 0.49, "slope_cm-1_per_GPa": 5.3, "kinetic_energy_and_motion": "S 99%; stretches Si–S symmetrically"}, {"frequency_cm-1": 520, "symmetry": "Au", "allowed_in": "infrared", "gruneisen_parameter": 0.58, "slope_cm-1_per_GPa": 8.0, "kinetic_energy_and_motion": "Si 63%, S 37%; stretches Si–S antisymmetrically"}, {"frequency_cm-1": 521, "symmetry": "Ag", "allowed_in": "Raman", "gruneisen_parameter": 0.32, "slope_cm-1_per_GPa": 4.3, "kinetic_energy_and_motion": "Si 65%, S 35%; stretches Si–S antisymmetrically"}, {"frequency_cm-1": 523, "symmetry": "Bg", "allowed_in": "Raman", "gruneisen_parameter": 0.55, "slope_cm-1_per_GPa": 7.7, "kinetic_energy_and_motion": "Si 63%, S 37%; stretches Si–S antisymmetrically"}, {"frequency_cm-1": 524, "symmetry": "Bu", "allowed_in": "infrared", "gruneisen_parameter": 0.4, "slope_cm-1_per_GPa": 5.5, "kinetic_energy_and_motion": "Si 67%, S 33%; stretches Si–S antisymmetrically"}, {"frequency_cm-1": 540, "symmetry": "Ag", "allowed_in": "Raman", "gruneisen_parameter": 0.39, "slope_cm-1_per_GPa": 5.6, "kinetic_energy_and_motion": "Si 65%, S 34%; stretches Si–S antisymmetrically"}, {"frequency_cm-1": 544, "symmetry": "Bu", "allowed_in": "infrared", "gruneisen_parameter": 0.37, "slope_cm-1_per_GPa": 5.3, "kinetic_energy_and_motion": "Si 63%, S 36%; stretches Si–S antisymmetrically"}], "bulk_modulus_GPa": 38, "percent_change_of_axes_for_1_percent_of_volume": {"a": 0.36, "b": 0.38, "c": 0.22}}, "ground_state": {"method": "r²SCAN", "program": "dft", "energy_above_hull_meV_per_atom": 0, "magnetic_order": "none"}, "notes_on_the_results": {"notes": ["The lowest frequency is too near zero to tell whether the crystal would distort, since for such a vibration a real one under 46 cm⁻¹ can't be told from an imaginary one.", "Its harmonic spectrum, by frozen waves, has a mode of 31i cm⁻¹ at Γ, so the crystal may distort at 0 K, and all of this is for the undistorted structure.", "The remaining notes are on the crystal's structure and ground state.", "Learned potentials relaxed some other structures of this formula and put them higher, and DFT didn't calculate them, so one may still be lower."]}, "run_times": {"this_property": ["r²SCAN relaxation in a fixed cell, 5 runs (14 atoms, 120 k-points): from 11 s (3 steps) to 19 s (4 steps) on 16 vCPUs (AMD EPYC), summing to 71 s.", "r²SCAN relaxation in a fixed cell, 3 runs (14 atoms, 120 k-points, 5 steps): 33 to 75 s each on 4 vCPUs, summing to 2.6 min.", "r²SCAN relaxation in a fixed cell (14 atoms, 120 k-points, 5 steps): 4 s on one H100 GPU.", "r²SCAN DFPT Γ-point phonons with their ground state, 3 runs (14 atoms, 24 k-points): 19 to 21 s each on 16 vCPUs (AMD EPYC), summing to 61 s.", "Together these used 46 vCPU-minutes and 4 s of an H100."]}}